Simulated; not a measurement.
{"formula": "Ge", "space_group": "Fd-3m", "property": "the gap and the moments in a hybrid functional", "method": {"name": "a hybrid functional, starting from the crystal as relaxed in r²SCAN", "program": "dft", "settings": {"hybrid": "r2SCANh"}, "run_in": "r²SCANh", "as_run": ["The DFT code calculated the crystal as relaxed in r²SCAN, with no atom moved, in r²SCANh, which has 10% exact exchange at every range, with the rest of exchange and correlation from r²SCAN."], "in_general": "Bands and any moments are made self-consistent in the hybrid from the ground state's magnetic order, with atoms held and without spin–orbit coupling. The less a crystal screens, the more exact exchange it needs. In our tests against 125 nonmagnetic solids' measured gaps, HSE06 was mostly nearer where PBE0 gave under 5 eV, which averaged 0.5 too wide. PBE0 was nearer above. Beyond 6.5 eV both fell short. The DFT code gives the levels and the moments, and our own scripts find the band edges among them."}, "notes": ["The DFT code calculated the crystal as relaxed in r²SCAN, with no atom moved, in r²SCANh, which has 10% exact exchange at every range, with the rest of exchange and correlation from r²SCAN."], "values": {"band_gap_by_r²SCANh_in_eV": 0.8}, "structure": {"origin_choice": 2, "cell": {"a": 5.673}, "sites": [["Ge", "8a", 0.125, 0.125, 0.125]], "relaxed_in": "r²SCAN", "starting_structure": "a measured one from the Crystallography Open Database"}, "notes_on_the_results": {"notes": ["Band gap (r²SCANh): 0.80 eV, direct, at Γ. r²SCAN's own gap is 0.37 eV, and direct."]}, "run_times": {"this_calculation": ["r²SCANh single point (2 atoms, 7×7×7 k-mesh): 8 s on 16 vCPUs (Intel Xeon).", "r²SCANh single point with band energies (2 atoms, 7×7×7 k-mesh, bands at 3 k-points): 9 s on 16 vCPUs (Intel Xeon).", "Together these used 4.5 vCPU-minutes."]}}